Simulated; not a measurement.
{"formula": "IrPSe", "space_group": "P2_1/c", "property": "orbital make-up of the electronic states", "method": {"name": "r²SCAN, with Löwdin's projections of the states", "program": "our DFT code", "known_error": "In our tests on 61 crystals, our DFT code and VASP agreed within 0.05 eV on a centre and 1 point on a share nine times in ten, but another choice of orbitals often changes a share by 10 to 60% of itself, and typically moves a centre by 0.1 eV, or by 0.3 for an early metal's d and 0.7 for a metal's p."}, "notes": ["Our DFT code projects the states on free atoms' orbitals, made orthogonal by Löwdin's method, and our own script averages over energy, so counts and shares are approximate.", "A shell's centre is the mean energy of the middle 80% of its filled states, over all its element's atoms, and its marks are the means around their 10% and 90% points. Its count includes its share of the bonds, so a formally empty shell has one too.", "Energies are from the valence-band top, and states are counted down to −12 eV, or −17 for P 3p and Se 4p. A shell may have gaps between its marks, so its centre is a mean and needn't be a level. Weight in a distant band can pull a mark far out, and the centre too.", "The shares of the highest filled and the lowest empty state are means over any states that are degenerate with them. Those within 0.3 eV can differ, since a flatter band nearby can outweigh that state.", "The rest of the states lies in shells that aren't named, such as most elements' outer s, or in no orbital, as between the atoms. Most metals' empty p shells aren't projected on, so their neighbours' counts and shares take in part of that weight.", "These states are calculated without spin–orbit coupling, which would split Ir 5d and Se 4p.", "The remaining notes are on the crystal's structure and ground state.", "The gap in r²SCAN is typically 20 to 30% too narrow, by our tests."], "caution": "The crystal's structure or ground state is in some doubt; see the notes after the results.", "values": {"filled_shells": {"Ir 5d": {"electrons_per_atom": 7.9, "centre_eV": -3.25, "lower_mark_eV": -6.2, "upper_mark_eV": -1.4}, "P 3p": {"electrons_per_atom": 3.3, "centre_eV": -4.45, "lower_mark_eV": -8.0, "upper_mark_eV": -1.4}, "Se 4p": {"electrons_per_atom": 4.3, "centre_eV": -4.33, "lower_mark_eV": -7.6, "upper_mark_eV": -1.2}}, "shares_within_0.3_eV_of_the_valence_band_top_percent": {"Se 4p": 43, "P 3p": 28, "Ir 5d": 22, "the rest": 7}, "shares_within_0.3_eV_of_the_conduction_band_bottom_percent": {"Ir 5d": 47, "P 3p": 17, "Se 4p": 10, "the rest": 25}, "shares_of_the_highest_filled_state_percent": {"Se 4p": 46, "P 3p": 29, "Ir 5d": 18, "the rest": 7}, "shares_of_the_lowest_empty_state_percent": {"Ir 5d": 59, "P 3p": 7, "Se 4p": 3, "the rest": 31}}, "structure": {"cell": {"a": 6.046, "b": 5.83, "c": 5.977, "beta": 102.89}, "sites": [["Ir", "4e", 0.2326, 0.0165, 0.2446], ["P", "4e", 0.1374, 0.1208, 0.8589], ["Se", "4e", 0.3442, 0.6187, 0.1601]], "relaxed_in": "r²SCAN", "starting_structure": "a calculated one from the Alexandria database"}, "ground_state": {"method": "r²SCAN", "program": "our DFT code", "energy_above_hull_meV_per_atom": 27, "magnetic_order": "none"}, "notes_on_the_results": {"notes": ["The remaining notes are on the crystal's structure and ground state.", "The crystal lies 27 meV per atom above another structure of this formula, one from our own calculations in space group Pca2_1."]}, "run_times": {"this_property": ["Our DFT code, r²SCAN single point with density of states (12 atoms, 5×5×5 k-mesh, 10×10×10 k-mesh for the density of states): 23 s on 16 vCPUs (AMD EPYC)."]}}